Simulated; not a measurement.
{"formula": "C6H4CuN6O2", "space_group": "P2_1/m", "property": "relaxed structure and formation energy", "method": {"name": "r²SCAN+rVV10", "program": "dft", "known_error": "On molecular and organic crystals with hydrogen in our tests, none with a Hubbard U, it put 14 formation energies 0.1 eV per atom below their measured enthalpies, and made volumes 5% too small, on average. Its competing phases and elements may have used one too. Put on one zero, their energies agreed within 0.13 meV per atom in nine of ten, but about one magnetic run in fifty ended in another state."}, "notes": ["A learned potential took the relaxation's first steps, and DFT finished it. No distortion of lower symmetry was looked for, except any that an order of spins or orbitals brings, so the crystal may be unstable against one.", "The hull is built from a list of measured and predicted phases of these elements, in the same method. Most of those were relaxed by a learned potential and then loosely by DFT, which in a few left the potential's cell as it was.", "In our tests the cohesive energies of 22 transition metals missed by 0.4 eV per atom on average, and a compound carries its elements' errors in proportion.", "The formation energy leaves out zero-point energy, which matters with so much hydrogen.", "An organic compound can lie far above the hull and still keep, since its bonds change only over high barriers.", "The groups are judged by their atoms' distances, and leave out bonds to metals.", "A label such as C1 counts that element's sites, in the structure's order.", "The formation energy is relative to fcc Cu, graphite, O₂ molecules, N₂ molecules and H₂ molecules.", "Our list of phases has no other structure of this formula, so none was compared.", "r²SCAN binds monovalent Cu in oxides too weakly against divalent Cu and the metal, by about 0.1 eV for each Cu atom in our test against measurement. So it makes Cu₂O unstable against CuO and Cu, though the real one is stable.", "Its gap is called direct or indirect in the zone of the magnetic cell, which is twice as large as the crystal's primitive cell and folds its bands.", "Without a U, the gap in r²SCAN+rVV10 of a compound with moments on an open d shell can be several times too narrow.", "r²SCAN+rVV10 can choose the wrong magnetic order, or give one to a crystal that really has none."], "structure": {"cell": {"a": 5.594, "b": 6.753, "c": 11.638, "beta": 97.75}, "sites": [["Cu", "2e", 0.1129, 0.25, 0.2595], ["C", "2e", 0.5936, 0.25, 0.2067], ["C", "2e", 0.6599, 0.25, 0.3345], ["C", "4f", 0.0477, 0.6475, 0.166], ["C", "4f", 0.1791, 0.6474, 0.3618], ["O", "2e", 0.4934, 0.25, 0.3952], ["O", "2e", 0.8848, 0.25, 0.3736], ["N", "2e", 0.365, 0.25, 0.1567], ["N", "2e", 0.3704, 0.25, 0.0427], ["N", "2e", 0.5969, 0.25, 0.0244], ["N", "2e", 0.7415, 0.25, 0.1263], ["N", "4f", 0.1132, 0.547, 0.2635], ["H", "4f", -0.0079, 0.5647, 0.0876], ["H", "4f", 0.2329, 0.5641, 0.4403]], "relaxed_in": "r²SCAN+rVV10", "before_relaxation": {"source": "a measured one from the Crystallography Open Database", "space_group": "P2_1/m", "cell": {"a": 5.606, "b": 6.83, "c": 11.891, "beta": 99.38}, "sites": [["Cu", "2e", 0.117, 0.25, 0.2591], ["C", "2e", 0.5965, 0.25, 0.209], ["C", "2e", 0.672, 0.25, 0.3356], ["C", "4f", 0.0615, 0.6484, 0.167], ["C", "4f", 0.1774, 0.6482, 0.3597], ["O", "2e", 0.5052, 0.25, 0.3942], ["O", "2e", 0.8965, 0.25, 0.3737], ["N", "2e", 0.3665, 0.25, 0.1592], ["N", "2e", 0.3697, 0.25, 0.0463], ["N", "2e", 0.597, 0.25, 0.0299], ["N", "2e", 0.7456, 0.25, 0.1321], ["N", "4f", 0.1197, 0.5478, 0.263], ["H", "4f", 0.0191, 0.5801, 0.097], ["H", "4f", 0.2192, 0.5796, 0.4297]]}}, "values": {"formation_energy_eV_per_atom": -0.069, "energy_above_hull_meV_per_atom": 302, "cohesive_energy_eV_per_atom": 5.03, "band_gap_eV": 1.71, "gap_is_direct": false, "least_direct_gap_eV": 1.75, "density_g_per_cm3": 1.95, "volume_Å3_per_atom": 11.46, "magnetic_order": "antiferromagnetic", "kind_of_order_is_decided_in_this_method": true, "net_moment_μB_per_formula_unit": 0.0, "covalent_groups_of_non_metals_per_formula_unit": {"C2N4O2": 1, "C4H4N2": 1}, "dimensions_of_bonding": 2, "is_polar": false, "nearest_neighbours_Å": {"C–H": 1.08, "C–O": 1.24, "N–N": 1.31, "C–N": 1.33, "Cu–O": 1.96}, "neighbours": {"Cu": "2 O at 1.96 and 2.47 Å and 4 N (1 at 1.97, 2 at 2.01 and 1 at 2.42 Å) [CuO₂N₄ octahedron, uneven bonds, angles 76 to 104°]", "C1": "2 N at 1.33 Å (110° apart) and 1 C at 1.48 Å", "C2": "2 O at 1.24 and 1.28 Å (125° apart) and 1 C at 1.48 Å", "C3 and C4": "1 H at 1.08 Å, 1 N at 1.33 to 1.34 Å and 1 C at 1.38 to 1.39 Å (N–C–C 120 to 121°)", "O1": "1 C at 1.24 Å and 1 Cu at 2.47 Å (C–O–Cu 106°)", "O2": "1 C at 1.28 Å and 1 Cu at 1.96 Å (C–O–Cu 117°)", "N1": "1 N at 1.33 Å, 1 C at 1.33 Å (N–N–C 107°) and 1 Cu at 1.97 Å", "N2 and N3": "2 N at 1.31 to 1.34 Å (108 to 110° apart)", "N4": "1 C at 1.33 Å, 1 N at 1.34 Å (C–N–N 105°) and 1 Cu at 2.42 Å", "N5": "2 C at 1.33 and 1.34 Å (119° apart) and 1 Cu at 2.01 Å", "H1 and H2": "1 C at 1.08 Å"}, "lowest_mixture_of_other_formulas": [{"formula": "C", "share_of_atoms": 0.276}, {"formula": "N2", "space_group": "P4_2/mnm", "share_of_atoms": 0.263, "formation_energy_eV_per_atom": -0.047, "structure_is_from": "the Materials Project"}, {"formula": "NH4HCO3", "space_group": "Pccn", "share_of_atoms": 0.263, "formation_energy_eV_per_atom": -0.965, "structure_is_from": "the Materials Project"}, {"formula": "NH4CH2O2N", "space_group": "Ibam", "share_of_atoms": 0.145, "formation_energy_eV_per_atom": -0.731, "structure_is_from": "the Materials Project"}, {"formula": "Cu", "share_of_atoms": 0.053}], "energy_above_that_mixture_meV_per_atom": 302}, "measured": ["Measured at 120 K: a = 5.606 Å, b = 6.830 Å, c = 11.891 Å and β = 99.38° (Wriedt and Zhou, Dalton transactions, 2012; COD 7018416). The relaxed volume is 3.0% smaller. In the measured cell, the relaxed fractional coordinates put every atom but H within 0.08 Å of its measured place, and every H within 0.21 Å. A measured place of H is often rough, above all where it was found with X-rays, which hardly see H and put it too near the atom that it is bonded to.", "Measured: volume 11.82 Å³/atom (120 K, diffraction)."], "notes_on_the_results": {"notes": ["The strongest bonds, judged by their lengths, form layers, and the shortest contact between those is H–H at 2.23 Å. Between atoms other than H it is C–N at 3.21 Å.", "The relaxed crystal is itself among the listed phases, and the Materials Project or the COD lists a sample in its space group."]}, "run_times": {"relaxation_and_ground_state": ["The learned potential PET-MAD, first guess at the structure, which DFT may not use (38 atoms): 23 s on 4 vCPUs (Intel Xeon).", "r²SCAN+rVV10 single point (38 atoms, 24 k-points, spin-polarised): 19 s on 4 vCPUs (Intel Xeon 6975P-C).", "r²SCAN+rVV10 single point, 14 runs (light settings): from 6 s to 21 s (both of those: 38 atoms, 24 k-points, spin-polarised) on 16 vCPUs (AMD EPYC), summing to 3.1 min.", "r²SCAN+rVV10 relaxation (38 atoms, 24 k-points, spin-polarised, 13 steps): 1.9 min on 4 vCPUs (Intel Xeon 6975P-C).", "r²SCAN+rVV10 relaxation (38 atoms, 96 k-points, spin-polarised, 2 steps): 24 s on 16 vCPUs (AMD EPYC).", "r²SCAN+rVV10 relaxation (76 atoms, 48 k-points, spin-polarised, 3 steps): 5 s on one H100 GPU.", "r²SCAN+rVV10 single point with band energies, 2 runs (76 atoms, 48 k-points, spin-polarised): 79 s (bands at 62 k-points) and 2.5 min (bands at 103 k-points) on 16 vCPUs.", "Together these used 2.1 vCPU-hours and 5 s of an H100."]}}